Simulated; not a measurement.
{"material": "amorphous Ge₂₂Se₆₃S₁₅", "family": "selector and phase-change alloys", "design": {"base": "Se", "second": "Ge", "second_percent": 22, "third": "S", "third_percent": 15, "fourth": null, "fourth_percent": 0}, "nominal_atomic_percent": {"Ge": 22.0, "S": 15.0, "Se": 63.0}, "method": "A learned potential (a NEP) cooled 6 melts of about 100 atoms (starting temperature 1200 K) at 0.7 K/ps, under 0.3 GPa, and another, PET-MAD, annealed them. r²SCAN+rVV10 then relaxed each glass's atoms and volume at 0 K. The melts were cooled under a load, which was chosen to bring six trial glasses near their measured densities. So fast a quench leaves more disorder than a real glass has, and the composition may really crystallise or unmix. VASP then calculated the cells in r²SCAN+rVV10 at one k-point, without spin. A cell counts as relaxed if no force is over 0.15 eV/Å. A learned potential proposes how the ions follow a strain or a field, and directions in which it slides are pinned. That can leave one cell's modulus a fifth too high. The moduli are Voigt's averages, an upper bound. Neighbours are counted within 0.4 Å of the sum of their covalent radii but not across four-membered rings, and their means are over the atoms. The mean bond length averages each kind of bond's median. The formation energy is from the elements' crystals and molecules, whose runs had their own cutoff and k-meshes, with no correction. The electrons' responses are plain r²SCAN's. The spectrum is of independent electrons on a finer mesh, with the empty bands raised by HSE06's shift. Tauc's line is fitted where α is 100,000 to 400,000 per cm. The index is at 1550 nm, from that spectrum alone. The index leaves out the defects' absorption, below the Tauc gap or under 0.25 eV in r²SCAN. A nearly gapless cell's index can be a fifth from the others'.", "check_against_measurements": {"summary": "Against measurements on chalcogenide films and glasses, this method's mean error, and its root-mean-square error in a change, were: density 3% low and 4% (32 cases, and 1 with no value); Young's modulus 14% low and 20% (32 cases); index 7% high and 11% (18 cases); dielectric constant κ 4% high and 24% (8 cases, and 2 with no value); Tauc gap 22% low and 29% (27 cases). Over amorphous materials of all sorts, they were 1% high and 2% for 50 bond lengths, and 1% high and 13% for 53 coordination numbers. Between like materials the Tauc gap did no better than predicting no change. There were too few cases to judge dielectric constant κ. No formation energy or thermal conductivity was compared.", "properties": {"density": {"bar": "met", "least_change_taken_as_resolved": "10%"}, "Young's modulus": {"bar": "missed, with an error in a change of 20%, against a bar of 13% and 44% for predicting no change", "least_change_taken_as_resolved": "22%"}, "refractive index": {"bar": "missed, with an error in a change of 11%, against a bar of 3.5% and 22% for predicting no change", "least_change_taken_as_resolved": "13%"}, "mean bond length": {"bar": "missed, with an error in a change of 2.7% among films, against a bar of 2% and 22% for predicting no change", "least_change_taken_as_resolved": "4%"}, "mean coordination number": {"bar": "missed, with an error in a change of 13% (15% among films), against a bar of 10% and 69% for predicting no change", "least_change_taken_as_resolved": "17%"}}, "failed": {"Tauc gap, between like materials": "an error in a change of 29%, against a bar of 9% and 24% for predicting no change"}}, "remarks": ["Tauc's line is fitted to the cells' mean r²SCAN spectrum of independent electrons, raised by that much, where α is 100,000 to 400,000 cm⁻¹."], "density_g_per_cm3": {"mean": 3.837, "standard_error": 0.033, "cells": 6}, "youngs_modulus_gpa": {"mean": 11.901, "standard_error": 0.331, "cells": 6}, "refractive_index": {"mean": 2.345, "standard_error": 0.019, "cells": 4}, "static_dielectric_constant": {"mean": 7.064, "standard_error": 0.302, "cells": 4}, "tauc_gap_ev": {"mean": 1.937, "standard_error": 0.037, "cells": 4}, "mean_coordination": {"mean": 2.44, "standard_error": 0.0, "cells": 6}, "mean_bond_length_angstrom": {"mean": 2.339, "standard_error": 0.001, "cells": 6}, "formation_energy_ev_per_atom": {"mean": -0.131, "standard_error": 0.002, "cells": 6}, "reuss_lower_bound_on_youngs_modulus_gpa": 9.994, "neighbours": {"Ge": {"S": {"number": 1.076, "median_distance_angstrom": 2.243}, "Se": {"number": 2.924, "median_distance_angstrom": 2.381}}, "S": {"Ge": {"number": 1.578, "median_distance_angstrom": 2.243}, "S": {"number": 0.067, "median_distance_angstrom": 2.053}, "Se": {"number": 0.356, "median_distance_angstrom": 2.214}}, "Se": {"Ge": {"number": 1.021, "median_distance_angstrom": 2.381}, "S": {"number": 0.085, "median_distance_angstrom": 2.214}, "Se": {"number": 0.894, "median_distance_angstrom": 2.353}}}, "spectrum": {"note": "Near and below the gap it includes the defect states that so fast a quench leaves.", "photon_energy_ev": [0.9, 1.4, 1.9, 2.4, 2.9, 3.4, 3.9, 4.4, 4.9], "epsilon_2": [0.0, 0.0, 0.008, 0.777, 2.762, 4.765, 5.421, 5.098, 4.896]}, "notes_on_the_results": {"remarks": ["HSE06's highest filled and lowest empty levels at Γ, which may be a defect's, lie 2.25, 2.19, 2.08, 1.95 eV apart in the cells. It puts the six levels on each side of the gap 0.66 eV further apart, on average, than r²SCAN does.", "The cells' own indices are 2.368, 2.328, 2.300, 2.383, and those cells' mean density is 3.825 g/cm³."]}, "run_times": ["melt and quench on a learned NEP in LAMMPS, and an anneal on PET-MAD-S 1.6, 6 runs (100 atoms): 1,130 to 1,175 s each on 4 vCPUs (AMD EPYC).", "r²SCAN+rVV10 relaxation in VASP, 6 runs (100 atoms): 363 to 591 s each on 16 vCPUs (AMD EPYC, Intel Xeon).", "r²SCAN response to a field in VASP, 4 runs (100 atoms): 977 to 5,032 s each on 16 vCPUs (AMD EPYC, Intel Xeon).", "r²SCAN+rVV10 force constants in VASP, 4 runs (100 atoms): 778 to 1,105 s each on 16 vCPUs (AMD EPYC).", "r²SCAN+rVV10 elastic constants in VASP, 6 runs (100 atoms): 932 to 3,143 s each on 16 vCPUs (AMD EPYC, Intel Xeon).", "HSE06 levels in VASP, 4 runs (100 atoms): 205 to 420 s each on 16 vCPUs (AMD EPYC, Intel Xeon).", "r²SCAN optical spectrum in VASP, 4 runs (100 atoms): 517 to 1,220 s each on 16 vCPUs (AMD EPYC)."]}